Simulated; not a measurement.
{"formula": "BaGdO2", "space_group": "R-3m", "property": "magnetic moments under pressure", "method": {"name": "r²SCAN, from cells of slightly less and more volume with the shape and atoms relaxed, at 0 K", "program": "our DFT code", "known_error": "In our tests of r²SCAN on three strongly magnetic metals, the net moment's fall with pressure was within 12% of the measured one in two of them, but three times too small in YFe₂, and in 29 crystals whose d ln m/d ln V was 1 or more, another meta-GGA found no magnetic order in half, and typically differed by a factor of two in the rest."}, "notes": ["The remaining notes are on the crystal's structure and ground state.", "Without a U, r²SCAN can turn an insulating oxide or halide with moments into a metal.", "r²SCAN can choose the wrong magnetic order in a metal."], "structure": {"cell": {"a": 3.581, "c": 18.751}, "sites": [["Ba", "3a", 0, 0, 0], ["Gd", "3b", 0, 0, 0.5], ["O", "6c", 0, 0, 0.2296]], "relaxed_in": "r²SCAN", "starting_structure": "a calculated one from the Alexandria database"}, "values": {"log_moment_slope_with_log_volume": 0.12, "hydrostatic_bulk_modulus_GPa": 104}, "ground_state": {"method": "r²SCAN", "program": "our DFT code", "energy_above_hull_meV_per_atom": 90, "magnetic_order": "antiferromagnetic"}, "repeats": [{"of": "a calculation under pressure", "report": ["This is VASP's calculation of the response to pressure, in r²SCAN, after the crystal was relaxed again.", "Under pressure: with 2% less and more volume (steps of 0.02 in ln V), and the shape and atoms relaxed, in the same magnetic order, the pressure changes by +2.18 and −1.94 GPa, which is a bulk modulus of 103 GPa.", "The integral of the spin density's size, which is 1.79 μB per atom, changes by −0.18% when squeezed and by +0.29% when stretched, so d ln m/d ln V is 0.12.", "To allow for noise, this repeat takes a kink 1.5 times as large as a first run would. It may leave a strained cell's shape less fully relaxed."], "run_times": {"this_calculation": ["The learned potential PET-OMat, finite-difference Hessian to precondition DFT's relaxation, 4 runs (8 atoms): 12 s each on 4 vCPUs (AMD EPYC), summing to 48 s."]}}], "notes_on_the_results": {"notes": ["With 2% less and more volume (steps of 0.02 in ln V), and the shape and atoms relaxed, in the same magnetic order, the pressure changes by +2.18 and −1.97 GPa, which is a bulk modulus of 104 GPa. Each 1% of volume changes a by 0.30% and c by 0.40%.", "The integral of the spin density's size, which is 1.80 μB per atom, changes by −0.20% when squeezed and by +0.30% when stretched, so d ln m/d ln V is 0.12."]}, "run_times": {"this_property": ["Our DFT code, r²SCAN relaxation in a fixed cell, 7 runs (8 atoms, 616 k-points, spin-polarised): from 16 s (1 step) to 31 s (3 steps) on 16 vCPUs (AMD EPYC), summing to 2.7 min."]}}